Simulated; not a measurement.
{"formula": "W2Cr4Al3C3", "space_group": "C2/c", "property": "magnetic ground state among collinear orders", "method": {"name": "r²SCAN", "program": "dft", "known_error": "On metals of V to Ni other than oxides and halides in our tests, it told rightly whether a magnet has a net moment or is an antiferromagnet in 82 of 96, made strong magnets' net moments 14% too large on average, and gave moments to 13 of 22 that have no magnetic order. Its competing phases and elements may have used any of our builds. Put on one zero, their energies agreed within 0.13 meV per atom in nine of ten, but about one magnetic run in fifty ended in another state."}, "notes": ["The moments are spins alone, and a site's is that within a sphere whose radius is about 0.4 of its atom's shortest bond.", "A label such as Cr1 counts that element's sites, in the structure's order.", "The values with spin–orbit coupling rest on a further run, with no atom moved and the spins started along c. All the others leave it out.", "r²SCAN puts the magnetic metals Cr, Fe and Co too low in energy beside many of their compounds, so one that has been made can seem unstable, most of all where that element is among its competing phases.", "Plain r²SCAN's moments in the antiferromagnetic metals that we tested were about right where the measured ones are large, but 1 to 2 μB too high where those are about 2 μB or less. Plain r²SCAN also gives moments, small or large, to many metals that have no magnetic order."], "caution": "Some of these results are doubtful; see the notes after them.", "values": {"magnetic_order": "antiferromagnetic", "kind_of_order_is_decided_in_this_method": true, "net_moment_μB_per_formula_unit": 0.0, "site_moments_μB": {"W": [0.06, -0.06], "Cr1": [1.5, -1.5], "Cr2": [1.44, -1.44], "Al1": [0.06, -0.06], "C2": [0.06, -0.06]}, "with_spin_orbit": {"sizes_of_spin_moments_μB": {"Cr": 1.48}}, "without_it_on_the_same_k_points": {"sizes_of_spin_moments_μB": {"Cr": 1.48}}, "list_of_orders": [{"order": "the ground state's order (spins opposed in none of the Cr2–Cr2 pairs at 2.73 Å, all of the Cr1–Cr1 pairs at 2.78 Å and all of the Cr1–Cr2 pairs at 2.78 Å)", "energy_meV_per_magnetic_atom": -60}, {"order": "spins opposed in all of the Cr2–Cr2 pairs at 2.73 Å, half of the Cr1–Cr1 pairs at 2.78 Å and half of the Cr1–Cr2 pairs at 2.78 Å", "energy_meV_per_magnetic_atom": -37}, {"order": "spins opposed in all of the Cr2–Cr2 pairs at 2.73 Å, all of the Cr1–Cr1 pairs at 2.78 Å and none of the Cr1–Cr2 pairs at 2.78 Å", "energy_meV_per_magnetic_atom": -30}, {"order": "parallel spins", "energy_meV_per_magnetic_atom": 0}]}, "structure": {"cell": {"a": 8.769, "b": 5.076, "c": 13.187, "beta": 102.78}, "sites": [["W", "8f", 0.0527, 0.0875, 0.9066], ["Cr", "8f", 0.1113, 0.4124, 0.0852], ["Cr", "8f", 0.2197, 0.4105, 0.4146], ["Al", "4e", 0, 0.5447, 0.25], ["Al", "8f", 0.1835, 0.0983, 0.2499], ["C", "4c", 0.25, 0.25, 0], ["C", "8f", 0.0851, 0.2521, 0.5005]], "relaxed_in": "r²SCAN", "starting_structure": "a calculated one from the Open Quantum Materials Database"}, "ground_state": {"method": "r²SCAN", "program": "dft", "energy_above_hull_meV_per_atom": 84}, "notes_on_the_results": {"notes": ["By their coarse meshes of k-points, the list's energies can be several meV off.", "Spins are parallel out to 2.73 Å, and opposed in all of the Cr1–Cr1 pairs at 2.78 Å and in all of the Cr1–Cr2 pairs at 2.78 Å.", "This is the lowest state found from 65 collinear starts. The list's distances and energies, per Cr, are from rougher runs with fewer k-points, on one structure close to the final one. With the two compared states relaxed and with the full k-points, this state lies 25 meV per Cr below parallel spins. The list leaves out further states, from −8.7 up."]}}